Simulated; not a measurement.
{"formula": "Ti8GaSi2", "space_group": "C2/m", "property": "plasma frequency and Fermi velocity", "method": {"name": "r²SCAN", "program": "The DFT code and BoltzTraP2 26.3.1", "known_error": "In our tests on 28 metals, its plasma frequencies missed the measured ones by 13% in the median and were mostly too high, most of all in the magnets Fe and FeSn, at 1.7 and 2.6 times the measured."}, "notes": ["BoltzTraP2 interpolated the bands from 3315 irreducible k-points. The sums over the Fermi surface are at 300 K, without spin–orbit coupling. The plasma frequency is Drude's, unscreened. All electrons are taken to have one mean free path λ, which isn't calculated. Correlations that make electrons heavier are left out.", "These are the figures of the magnetic order that is given, and can change much with that order.", "The remaining notes are on the crystal's structure and ground state.", "r²SCAN can give a metal moments that are too large, or that the real one lacks, and can choose the wrong order."], "structure": {"cell": {"a": 13.963, "b": 4.214, "c": 6.796, "beta": 117.72}, "sites": [["Ti", "4i", 0.0932, 0, 0.4462], ["Ti", "4i", 0.1777, 0, 0.9088], ["Ti", "4i", 0.3304, 0, 0.7557], ["Ti", "4i", 0.47, 0, 0.2514], ["Ga", "2a", 0, 0, 0], ["Si", "4i", 0.304, 0, 0.3417]], "relaxed_in": "r²SCAN", "starting_structure": "a calculated one from the Alexandria database"}, "values": {"plasma_frequency_eV": 1.6, "rms_fermi_velocity_1e5_m_per_s": 1.69, "resistivity_times_mean_free_path_1e-16_ohm_m2": 35.1, "lowest_plasma_frequency_eV": 1.2, "highest_plasma_frequency_eV": 1.85, "resistivity_times_mean_free_path_along_best_axis_1e-16_ohm_m2": 27.7, "resistivity_times_mean_free_path_along_worst_axis_1e-16_ohm_m2": 56.8}, "ground_state": {"method": "r²SCAN", "program": "dft", "energy_above_hull_meV_per_atom": 74, "magnetic_order": "antiferromagnetic"}, "notes_on_the_results": {"notes": ["The plasma frequency is 1.85 eV at 15° from [10−1], 1.67 along b and 1.20 at 26° from [101], with a root mean square of 1.60. On their own k-mesh, these sums have 0.55 states per eV and atom at the Fermi level.", "The resistivity times λ is 27.7 × 10⁻¹⁶ Ω m² at 13° from [10−1], 31.4 along b and 56.8 at 28° from [101], with a harmonic mean of 35.1."]}, "run_times": {"this_property": ["r²SCAN single point with band energies, 17 runs (22 atoms, 240 k-points, spin-polarised): from 60 s (bands at 403 k-points) to 2.7 min (bands at 473 k-points) on 16 vCPUs, summing to 29 min.", "BoltzTraP2, band interpolation and Boltzmann transport, 4 runs (22 atoms): from 5 s (24 bands, 65 irreducible k-points) to 11 s (26 bands, 1,208 irreducible k-points) on 4 vCPUs (AMD EPYC), summing to 28 s.", "BoltzTraP2, band interpolation and Boltzmann transport (22 atoms, 26 bands, 3,315 irreducible k-points): 32 s on 32 vCPUs (Intel Xeon).", "Together these used 8.1 vCPU-hours."]}}